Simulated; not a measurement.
{"formula": "La2Ni4AlSi", "space_group": "P-3m1", "property": "plasma frequency and Fermi velocity", "method": {"name": "r²SCAN", "program": "The DFT code and BoltzTraP2 26.3.1", "known_error": "In our tests on 28 metals, its plasma frequencies missed the measured ones by 13% in the median and were mostly too high, most of all in the magnets Fe and FeSn, at 1.7 and 2.6 times the measured."}, "notes": ["BoltzTraP2 interpolated the bands from 449 irreducible k-points. The sums over the Fermi surface are at 300 K, without spin–orbit coupling. The plasma frequency is Drude's, unscreened. All electrons are taken to have one mean free path λ, which isn't calculated. Correlations that make electrons heavier are left out."], "structure": {"cell": {"a": 4.091, "c": 9.921}, "sites": [["La", "2d", "1/3", "2/3", 0.2513], ["Ni", "2d", "1/3", "2/3", 0.5402], ["Ni", "2d", "1/3", "2/3", 0.9537], ["Al", "1a", 0, 0, 0], ["Si", "1b", 0, 0, 0.5]], "relaxed_in": "r²SCAN", "starting_structure": "a calculated one from the Open Quantum Materials Database"}, "values": {"plasma_frequency_eV": 4.32, "rms_fermi_velocity_1e5_m_per_s": 4.12, "resistivity_times_mean_free_path_1e-16_ohm_m2": 12.0, "lowest_plasma_frequency_eV": 2.9, "highest_plasma_frequency_eV": 4.88, "resistivity_times_mean_free_path_along_best_axis_1e-16_ohm_m2": 9.65, "resistivity_times_mean_free_path_along_worst_axis_1e-16_ohm_m2": 23.5}, "ground_state": {"method": "r²SCAN", "program": "dft", "energy_above_hull_meV_per_atom": 25, "magnetic_order": "none"}, "notes_on_the_results": {"notes": ["The plasma frequency is 4.88 eV in the ab plane and 2.90 along c, with a root mean square of 4.32. On their own k-mesh, these sums have 0.76 states per eV and atom at the Fermi level.", "The resistivity times λ is 9.65 × 10⁻¹⁶ Ω m² in the ab plane and 23.5 along c, with a harmonic mean of 12.0."]}, "run_times": {"this_property": ["r²SCAN single point with band energies (8 atoms, 400 k-points, bands at 69 k-points): 12 s on 4 vCPUs (AMD EPYC).", "r²SCAN single point with band energies, 4 runs (8 atoms, 400 k-points): from 9 s (bands at 183 k-points) to 11 s (bands at 320 k-points) on 16 vCPUs (AMD EPYC), summing to 40 s.", "BoltzTraP2, band interpolation and Boltzmann transport, 3 runs (8 atoms, 5 bands): from 5 s (69 irreducible k-points) to 6 s (449 irreducible k-points) on 4 vCPUs (AMD EPYC), summing to 16 s.", "Together these used 13 vCPU-minutes."]}}